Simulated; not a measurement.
{"formula": "SrRhIrP2", "space_group": "P3_221", "property": "electric field gradients and quadrupole couplings", "method": {"name": "r²SCAN", "program": "dft", "known_error": "These runs use's own PAW data, which differ from the ground state's."}, "notes": ["The gradients are for atoms at rest. Vzz is the tensor's principal value of largest size. A coupling is the size of eQVzz/h, for the isotope's tabulated quadrupole moment Q (Stone, IAEA, INDC(NDS)-0833, 2021).", "Spin–orbit coupling is left out, which can move the gradients at and beside Ir. In our tests it moved some heavy elements' by next to nothing, and Bi's in Bi₂Se₃ by over half."], "caution": "Some of these results are doubtful; see the notes after them.", "values": {"sites": {"Sr": {"Vzz_1e21_V_per_m2": 3.12, "asymmetry": 0.86, "isotope": "87Sr", "quadrupole_coupling_size_MHz": 23.0, "highest_NQR_line_MHz": 3.59}, "Rh": {"Vzz_1e21_V_per_m2": 8.25, "asymmetry": 0.31}, "Ir": {"Vzz_1e21_V_per_m2": 15.2, "asymmetry": 0.51, "Vzz_axis": "at 45° to its shortest bond (to P)", "isotope": "191Ir", "quadrupole_coupling_size_MHz": 300, "highest_NQR_line_MHz": 157}, "P": {"Vzz_1e21_V_per_m2": -2.64, "asymmetry": 0.4}}}, "structure": {"cell": {"a": 6.729, "c": 7.075}, "sites": [["Sr", "3a", 0.4013, 0, "2/3"], ["Rh", "3a", 0.8716, 0, "2/3"], ["Ir", "3b", 0.4855, 0, "1/6"], ["P", "6c", 0.1216, 0.7831, 0.0404]], "relaxed_in": "r²SCAN", "starting_structure": "a calculated one, made by putting other elements into a structure from the Materials Project or the Crystallography Open Database and relaxing it with the learned potential PET-OMat"}, "ground_state": {"method": "r²SCAN", "program": "dft", "energy_above_hull_meV_per_atom": 0, "magnetic_order": "none"}, "notes_on_the_results": {"notes": ["By Löwdin's projections in the DFT code, Ir's d orbitals hold 8.04 electrons, and dxy + dx²−y² − (dxz + dyz)/2 − dz² is −0.04, with z along the axis of Vzz. These counts move charge from anions to cations, so they compare only between sites with like neighbours, and to about 0.03 electron. A positive imbalance makes Vzz more positive, but uneven p orbitals, which aren't counted, often outweigh it.", "The gradient at Ir is less sure than the known error says.", "Where the asymmetry is near 1, Vzz's sign and axis say little.", "The remaining notes are on the crystal's structure and ground state.", "In r²SCAN, a gap as narrow as this crystal's is often half the real one, or less."]}, "run_times": {"this_property": ["r²SCAN single point with electric field gradients (15 atoms, 144 k-points): 57 s on 4 vCPUs (Intel Xeon).", "r²SCAN single point (15 atoms, 144 k-points): 32 s on 4 vCPUs (AMD EPYC).", "Together these used 5.9 vCPU-minutes."]}}